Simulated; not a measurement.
{"property": "core-level binding energies and their shifts (XPS)", "surface": "zinc-blende ZnS(110), with one H₂S for each top Zn, a third of them split into SH and H", "species": "The face's own top atoms, with nothing added.", "structure_from": "r²SCAN+rVV10 in our DFT code relaxed it.", "slab": "The slab was cut from the bulk crystal, with 5 atomic layers and a bare, relaxed back. The lowest 2 are held. The top's arrangement is the lowest in DFT of several that annealing with the learned potential PET-MAD-S proposed. Here its cell has 30 Zn, 36 S and 12 H in all, on 1.22 nm². Its whole H₂S molecules would probably leave at the temperatures of deposition. The clean face is metastable, as a rearranged form of a slab of 78 atoms lies about 0.1 eV lower in r²SCAN+rVV10.", "definition": "A binding energy is the energy that takes one electron out of that atom's core shell, with the other electrons relaxed and the nuclei held, as in the main line of an X-ray photoelectron spectrum (XPS). It counts from the clean face's vacuum level, with the substrate's own lines held where they are on the clean face, as spectra are aligned in practice. A measured spectrum counts from the sample's Fermi level, and so lies several eV lower, so it's the distances between the lines here, the substrate's included, that compare with one. A shift is this line less the other, so that a positive one is a higher binding energy. Its initial-state part is the change in the depth of the shell's Kohn–Sham level without a hole, and its final-state part is the rest, which is negative where the hole is better screened. Satellites, multiplets and vibrations are left out.", "method": "Plane-wave PAW DFT in VASP 6.6.1, in r²SCAN, HSE06 and PBEsol, all on that one structure, with a cutoff of 450 eV, real-space projectors, Gaussian smearing of 0.05 eV, a shifted 2×2 mesh, and the Coulomb kernel cut off across the vacuum. The PAW files are Zn, S_GW and H. Each energy is the difference of two self-consistent total energies, with and without the hole (ΔSCF). The hole is spherical and has no spin, and the rest of the core is frozen. The runs have no spin. The electron leaves the slab. Our own classical correction turns the thin slab, with a hole in every cell, into a thick solid with one hole. It treats the hole as a charge in a layered dielectric (after Komsa and Pasquarello, Phys. Rev. Lett. 110, 095505, 2013), whose permittivity is the slab's own answer to a field in r²SCAN. With a hole the bands' fillings are held, with few or no empty bands, so VASP's warnings of too few bands and of their order are expected. The energy is minimised until a step gains under 3 meV, or for at most 16 steps (twice, if those still gain over 30), in PBEsol from the ground state's orbitals, and then in each other functional from the last one's. That aims at the state which grows out of the ground state, though where the hole pulls an empty level down, electrons can drift into it. HSE06 took one point of that mesh, plus r²SCAN's change from there to the whole mesh. Charges are Bader's, from critic2, and count the hole's own. They're only a rough guide to a shift, since a hole makes its atom's basin swell, and the border between two atoms of one element moves easily. A bond here is a distance within about 0.4 Å of the sum of two covalent radii.", "scale": "The calculation gives only differences, so each functional is made to match one measured line of each element, which no shift depends on: S 2p3/2 at 170.2 eV in H2S gas (as given by Jolly, 1980); Zn 2p3/2 at 1021.8 eV from the Fermi level in zinc (as given by the X-Ray Data Booklet), with HSE06 made to match r²SCAN on ZnMe2 gas instead. ", "known_errors": "Our lab check was on bare and ended faces of Si, Ge, diamond and SiC, small organic molecules on Si and Ge, and bare III–V faces. r²SCAN missed 31 measured shifts between two lines of one element in one sample by 0.12 eV on average, or 25% of their mean size (HSE06 by 0.12 eV and PBEsol by 0.14 eV), and by 0.6 at most, and had the right sign in 24 of the 25 of 0.2 eV or more. It missed 6 distances between lines of unlike elements by 0.17 eV on average, or 0.06% (HSE06 by 0.16 eV and PBEsol by 0.24 eV), and by 0.3 at most. In a change of those from one species or surface to another it missed by 0.23 eV, or 25% of the changes' mean size. That met our own marks. It had no case like this one, with such a species on this sort of substrate, so these values' errors may be larger. The scale of Zn is set in a metallic crystal, and carries over to other materials less well. On such scales r²SCAN's binding energies of gases were off from measurements by -0.1 to +0.1 eV for Sn, -1.2 to -0.3 eV for Ti, -1.1 to -0.3 eV for Cr, +0.3 to +0.4 eV for Fe and +0.2 to +0.9 eV for Co (at most 0.3%), and no other element was tested. A distance between such a line and another element's has that error too, and shifts between like compounds should be surer. On the molecules by which we chose the PAW files, r²SCAN's shifts differed on average from those of all-electron PySCF, whose whole core relaxes, by 0.29 eV for S (6%; 6 molecules; 0.05 eV in the final-state part alone) and 0.14 eV for Zn (6%; 3 molecules; 0.29 eV in the final-state part alone). In tests on a few insulators and semiconductors, a line moved by 0.03 eV on average and 0.16 at most with the holes twice as far apart, at the same coverage (21 holes, in PBEsol); by 0.03 eV on average and 0.10 at most with a thicker slab (9 holes, in PBEsol); by 0.01 eV on average and 0.08 at most with a finer k-mesh (15 holes, in PBEsol); by 0.03 eV on average and 0.13 at most with a cutoff of 600 eV and exact projectors (9 holes, in r²SCAN). Between our thin slabs of one compound, the distance of the substrate's own lines from each other varies by up to about 0.4 eV (0.7 in SrTiO₃). A line also depends on its structure: bonds 0.02 Å shorter moved one molecule's Hf 4f by 0.22 eV.", "substrate": {"about": "Its own lines are of a hole on one atom near the clean slab's middle, which is only 6 Å under its outermost atoms, moved by their initial-state shifts to the mean of that element's atoms there.", "binding_energy_eV": {"Zn 2p3/2": {"r²SCAN": 1026.57, "HSE06": 1026.63, "PBEsol": 1026.46}, "S 2p3/2": {"r²SCAN": 166.37, "HSE06": 166.36, "PBEsol": 166.47}}, "electronic_permittivity_in_the_slab's_middle_in_r²SCAN": 5.5}, "lines": [{"line": "S 2p3/2", "atom": "S1", "which_is": "S bonded to 2 H and Zn", "atoms_like_it_with_itself": 4, "bond_lengths_ang": {"H": [1.36, 1.38], "Zn": [2.43]}, "hydrogen_bonds": ["donated to S, 2.25 Å from the H", "donated to S, 2.54 Å from the H"], "height_over_the_clean_face's_outermost_heavy_atom_ang": -0.1, "binding_energy_eV": {"r²SCAN": 168.48, "HSE06": 168.55, "PBEsol": 168.37}, "shifts": [{"from": "the substrate's own line", "eV": {"r²SCAN": 2.11, "HSE06": 2.19, "PBEsol": 1.9}, "initial-state_part_in_r²SCAN_eV": 1.22, "final-state_part_in_r²SCAN_eV": 0.89}], "in_r²SCAN": {"bader_charge_without_and_with_the_hole_e": [-0.17, -0.19], "range_of_the_like_atoms'_initial-state_shifts_from_this_one_eV": [-0.1, 0.17], "correction_for_the_hole's_images_already_included_eV": 2.56}}, {"line": "Zn 2p3/2", "atom": "Zn2", "which_is": "Zn bonded to 4 S", "atoms_like_it_with_itself": 6, "bond_lengths_ang": {"S": [2.29, 2.29, 2.32, 2.45]}, "height_over_the_clean_face's_outermost_heavy_atom_ang": -2.0, "binding_energy_eV": {"r²SCAN": 1026.65, "HSE06": 1026.7, "PBEsol": 1026.57}, "shifts": [{"from": "the substrate's own line", "eV": {"r²SCAN": 0.08, "HSE06": 0.06, "PBEsol": 0.11}, "initial-state_part_in_r²SCAN_eV": -0.08, "final-state_part_in_r²SCAN_eV": 0.16}], "in_r²SCAN": {"bader_charge_without_and_with_the_hole_e": [0.93, 1.42], "range_of_the_like_atoms'_initial-state_shifts_from_this_one_eV": [-0.17, 0.31], "correction_for_the_hole's_images_already_included_eV": 2.45}}, {"line": "S 2p3/2", "atom": "S3", "which_is": "S bonded to H and Zn", "atoms_like_it_with_itself": 2, "bond_lengths_ang": {"H": [1.35], "Zn": [2.28]}, "hydrogen_bonds": ["donated to S, 2.55 Å from the H", "accepted from S, 2.54 Å from the H", "accepted from S, 2.39 Å from the H"], "height_over_the_clean_face's_outermost_heavy_atom_ang": 0.0, "binding_energy_eV": {"r²SCAN": 166.49, "HSE06": 166.47, "PBEsol": 166.57}, "shifts": [{"from": "the substrate's own line", "eV": {"r²SCAN": 0.12, "HSE06": 0.11, "PBEsol": 0.09}, "initial-state_part_in_r²SCAN_eV": -0.52, "final-state_part_in_r²SCAN_eV": 0.64}], "in_r²SCAN": {"bader_charge_without_and_with_the_hole_e": [-0.44, -0.34], "range_of_the_like_atoms'_initial-state_shifts_from_this_one_eV": [0.0, 0.28], "correction_for_the_hole's_images_already_included_eV": 2.57}}, {"line": "S 2p3/2", "atom": "S4", "which_is": "S bonded to H and 3 Zn", "atoms_like_it_with_itself": 2, "bond_lengths_ang": {"H": [1.35], "Zn": [2.39, 2.39, 2.47]}, "height_over_the_clean_face's_outermost_heavy_atom_ang": -2.2, "binding_energy_eV": {"r²SCAN": 167.68, "HSE06": 167.7, "PBEsol": 167.66}, "shifts": [{"from": "the substrate's own line", "eV": {"r²SCAN": 1.31, "HSE06": 1.34, "PBEsol": 1.18}, "initial-state_part_in_r²SCAN_eV": 0.82, "final-state_part_in_r²SCAN_eV": 0.49}], "in_r²SCAN": {"bader_charge_without_and_with_the_hole_e": [-0.51, -0.38], "correction_for_the_hole's_images_already_included_eV": 2.42}}, {"line": "S 2p3/2", "atom": "S5", "which_is": "S bonded to 3 Zn", "atoms_like_it_with_itself": 4, "bond_lengths_ang": {"Zn": [2.26, 2.3, 2.3]}, "hydrogen_bonds": ["accepted from S, 2.38 Å from the H"], "height_over_the_clean_face's_outermost_heavy_atom_ang": -1.9, "binding_energy_eV": {"r²SCAN": 166.1, "HSE06": 166.08, "PBEsol": 166.24}, "shifts": [{"from": "the substrate's own line", "eV": {"r²SCAN": -0.27, "HSE06": -0.28, "PBEsol": -0.24}, "initial-state_part_in_r²SCAN_eV": -0.44, "final-state_part_in_r²SCAN_eV": 0.17}], "in_r²SCAN": {"bader_charge_without_and_with_the_hole_e": [-0.94, -0.59], "range_of_the_like_atoms'_initial-state_shifts_from_this_one_eV": [-0.24, 0.09], "correction_for_the_hole's_images_already_included_eV": 2.42}}, {"line": "S 2p3/2", "atom": "S6", "which_is": "S bonded to 4 Zn", "atoms_like_it_with_itself": 1, "bond_lengths_ang": {"Zn": [2.31, 2.32, 2.34, 2.36]}, "height_over_the_clean_face's_outermost_heavy_atom_ang": -3.8, "binding_energy_eV": {"r²SCAN": 166.49, "HSE06": 166.48, "PBEsol": 166.58}, "shifts": [{"from": "the substrate's own line", "eV": {"r²SCAN": 0.12, "HSE06": 0.12, "PBEsol": 0.11}, "initial-state_part_in_r²SCAN_eV": 0.05, "final-state_part_in_r²SCAN_eV": 0.07}], "in_r²SCAN": {"bader_charge_without_and_with_the_hole_e": [-0.95, -0.61], "correction_for_the_hole's_images_already_included_eV": 2.35}}, {"line": "Zn 2p3/2", "atom": "Zn7", "which_is": "Zn bonded to 4 S", "atoms_like_it_with_itself": 3, "bond_lengths_ang": {"S": [2.3, 2.33, 2.34, 2.35]}, "height_over_the_clean_face's_outermost_heavy_atom_ang": -3.9, "binding_energy_eV": {"r²SCAN": 1026.5, "HSE06": 1026.55, "PBEsol": 1026.4}, "shifts": [{"from": "the substrate's own line", "eV": {"r²SCAN": -0.08, "HSE06": -0.08, "PBEsol": -0.06}, "initial-state_part_in_r²SCAN_eV": -0.14, "final-state_part_in_r²SCAN_eV": 0.06}], "in_r²SCAN": {"bader_charge_without_and_with_the_hole_e": [0.94, 1.43], "range_of_the_like_atoms'_initial-state_shifts_from_this_one_eV": [-0.08, 0.02], "correction_for_the_hole's_images_already_included_eV": 2.35}}], "agreement_of_the_functionals": {"shifts_whose_sign_they_agree_on": 4, "shifts_whose_sign_they_disagree_on": 0, "other_shifts_within_0.1_eV_of_zero_in_one_or_more": 3, "their_mean_span": "0.09 eV, or 15% of the shifts' mean size"}, "structure": {"about": "In Å, with z along the outward normal. The atoms with lines are numbered, and the slab's nearest atoms follow.", "cell_ang": [[11.391, 0.0, 0.0], [0.0, 10.739, 0.0], [0.0, 0.0, 21.0]], "atoms": ["S1 0.00 0.00 0.00", "Zn2 -3.36 -6.60 -1.88", "S3 -3.77 0.01 0.05", "S4 -1.78 -2.55 -2.10", "S5 2.03 -2.78 -1.81", "S6 4.00 -0.03 -3.76", "Zn7 2.09 -3.96 -3.78", "H -3.13 1.05 -0.53", "H -1.84 -3.38 -1.04", "H -1.27 -0.41 0.28", "H -0.50 1.10 -0.65", "Zn 0.29 -1.36 -2.00", "Zn -3.86 -1.26 -1.85", "S -1.64 -8.11 -1.86", "S -3.49 -5.29 -0.01", "Zn 3.98 -1.55 -1.97", "Zn 5.90 1.27 -3.94", "Zn 4.00 -1.34 -5.68", "S -3.60 -5.36 -3.83", "S 2.11 -2.70 -5.74", "Zn 2.14 1.39 -3.77", "S 0.22 -5.38 -3.80", "S 4.00 -5.33 -3.82", "H 0.82 -4.37 -0.52", "Zn -1.69 -4.08 -3.93", "H -6.15 0.16 0.04", "S -5.40 -7.93 -2.11", "H -3.17 -6.29 0.83", "H -5.33 -8.78 -1.05", "H -5.76 -5.35 0.01", "H -0.99 -5.15 -0.01"]}, "run_times": ["the ground state of a slab in VASP, in PBEsol and then r²SCAN, with its answer to a field (78 atoms): 846 s on 16 vCPUs (AMD EPYC).", "the ground state of a slab in VASP, in PBEsol and then r²SCAN and then HSE06 (78 atoms): 1,954 s on 16 vCPUs (AMD EPYC).", "a core hole of a slab in VASP, in PBEsol and then r²SCAN, 9 runs (78 atoms): 234 to 607 s each on 16 vCPUs (AMD EPYC, Intel Xeon).", "a core hole of a slab in VASP, in PBEsol and then r²SCAN and then HSE06, 9 runs (78 atoms): 1,151 to 2,078 s each on 16 vCPUs (AMD EPYC, Intel Xeon)."]}